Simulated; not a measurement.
{"film": "amorphous InGaZnO₄ (cooled at 270 K/ps)", "defect": "one added H", "method": "Plane-wave PAW DFT in VASP 6.6.1, with the potentials In_d, Ga_d_GW, Zn, O and H, at 450 eV, in a periodic amorphous cell of about 72 metal atoms, made self-consistent at the one k-point (¼, ¼, ¼). Each run begins with a rough one in PBEsol, which in a charged cell gives a BRMIX warning, as it starts from neutral atoms. Every run is a single point at a structure that r²SCAN relaxed in our DFT code, in a cell that a learned potential had quenched. A defect's structure is a minimum from a search about one site. It needn't be the lowest there, nor its charge the stable one. The cell has one defect for about 100 O, and a uniform background cancels any charge. Its O are matched to the perfect film's by the least movement, which also names any vacant site, and a distance from the defect is from the nearest of that site and its H. r²SCAN and LAK are meta-GGAs, and HSE06 is a screened hybrid. A shift is a core electron's binding energy, as XPS sees it, less its element's mean in the perfect cell. An initial-state shift has no hole, and is that of the depth of r²SCAN's 1s level, for the metals too. A shift with the hole comes from the cost in total energy of taking an electron from one atom's O 1s, In 3d, Ga 2p or Zn 2p shell and out of the cell, while the valence electrons relax, without spin, and the atoms and the other core electrons are held. That cost less the 1s level's depth is set against its mean over eight O, or two atoms of that metal, drawn at random from the perfect cell, and the difference is added to the initial-state shift. A defect's cell is aligned with the perfect one on the levels of the half of the atoms that lie furthest from the defect. The atoms described are any hydroxyl's O, the nearest metal to any H on metal and, where electrons are trapped, the nearby metal or pair of metals whose spheres gain most s electrons in r²SCAN. Beside an H, those must also match the metals that hold the electrons in our DFT code. If that leaves no O or no metal, the most changed one is added, which is that within 4 Å whose 1s level the defect moves most, up or down. In, Ga and Zn count as bonded to O within 2.65, 2.35 and 2.5 Å, and to H within 2.45, 2.2 and 2.25, and H to O within 1.3.", "film's_making": "The film is modelled by 8 cubic, periodic and stoichiometric cells of 168 atoms, with no surface and no hydrogen of their own. A learned potential cooled each from a melt, at 270 K/ps from 1,900 to 700 K, at no pressure. r²SCAN relaxed the cells to zero pressure, though a cube keeps a shear stress of about 1 GPa, and aged them: it put a vacancy (neutral, and +2) or a proton at each O, or a hydride beside each metal atom, relaxed, undid that and relaxed again, and kept any form that was over 0.04 eV lower with no O–O or metal–metal bond. A wider search can still find lower ones. A sputtered or ALD film isn't made so, and its structure may differ.", "known_errors": "An initial-state shift can have the wrong sign beside a defect: in our first 450 or so defects, r²SCAN's hole added 0.4 to 1.0 eV at a hydroxyl, and took 0.3 to 1.0 eV from a metal with trapped electrons, 0.2 ± 0.1 from a hydride's metal and 0.1 ± 0.2 from an O beside a vacancy. Beside a charged defect that was alone, with no free carriers, the shifts would be roughly 0.2 eV higher for each positive charge and lower for each negative one, which can be 100% of them, and that isn't added. The few drawn atoms leave the zero of the shifts with a hole unsure by about 0.04 eV, or 8% of a shift of 0.5 eV. In five defects' cells, a cutoff of 600 eV or four k-points moved r²SCAN's shifts by at most 0.01 eV, or 2% of their mean size. Between gases, such shifts were within about 5% of those of PySCF with all electrons, though each metal had only two or three gases. No larger cell was tried, and no second code has repeated a film.", "lab_check": "Against hydroxyls' measured O 1s shifts in eight crystalline hydroxides and oxyhydroxides, r²SCAN's were 14% (0.16 eV) off on average, mostly too small, which passes our bar of 25%. LAK's and HSE06's were 12% off. In amorphous InGaZnO₄, ZnGa₂O₄ and ZnAl₂O₄, seven separations of O 1s from a metal's line, less the same in that metal's own oxide, were 92% (0.23 eV) off in r²SCAN, which misses that bar, though the sources themselves scatter by 0.1 to 0.3 eV. The shifts of metal–metal bonds in GaSe and InSe had the right sign and were 33% too small, but are too few for a test. No shift at a vacancy or a hydride was checked.", "series": "XPS shifts: added H atoms in amorphous InGaZnO₄ (cooled at 270 K/ps)", "cell": {"name": "cell 6, site 136", "atoms_with_no_defect": "In24 Ga24 Zn24 O96", "side_Å": 12.91, "film's_density_g/cm³": 5.75}, "charge": "+1", "hydrogen_is": "a hydroxyl", "atoms_within_4_Å_of_the_defect_or_described_below,_by_their_numbers_in_this_cell,_xyz_in_Å": "H 168: 0.00 0.00 0.00; O 155: 0.38 0.86 0.30; O 136: -1.10 -1.15 -0.67; Ga 37: -1.15 1.85 0.90; Zn 50: 0.36 1.99 -1.56; Ga 43: -0.54 -0.63 -2.44; O 123: 1.23 -1.17 1.98; In 12: -0.13 -2.66 0.61; In 3: 2.25 0.66 1.43; O 154: -1.50 2.28 -0.83; O 102: 0.92 0.48 -2.71; O 91: 3.00 -0.41 -0.24; Ga 44: -2.96 -0.49 -0.94; O 98: 1.30 -2.82 -0.92; O 117: -2.16 0.24 -2.59; O 86: -2.49 1.23 1.97; O 87: -1.28 -2.38 2.31; O 137: -0.22 2.98 1.97; Ga 45: -0.07 -1.46 3.31; Ga 36: 3.05 -2.20 -0.65; O 84: -3.71 -0.89 0.76; O 122: 2.42 2.81 1.28; In 0: 3.24 0.13 -2.26", "atoms": [{"line": "O 1s of atom 155", "is": "a hydroxyl's O", "neighbours_(and_how_many_O_each_metal_has)": "Ga at 1.92 Å (4 O), Zn at 2.17 Å (4 O), In at 2.19 Å (6 O); H at 0.989 Å", "from_the_defect_Å": 0.99, "in_the_perfect_film": "Ga at 1.84 Å (4 O), Zn at 1.97 Å (4 O), In at 2.08 Å (6 O)", "moved_from_there_Å": 0.18, "initial-state_shift_in_r²SCAN_eV": 1.13, "of_which_the_change_from_the_perfect_film_eV": 1.54, "shift_with_the_hole_eV": {"r²SCAN": 1.77, "LAK": 1.9, "HSE06": 1.79}}, {"line": "Ga 2p of atom 37", "is": "the most changed metal within 4 Å", "neighbours": "O at 1.81, 1.82, 1.82 and 1.92 Å; nearest metal Zn at 2.89 Å", "from_the_defect_Å": 2.36, "in_the_perfect_film": "O at 1.84, 1.84, 1.85 and 1.85 Å; nearest metal Zn at 2.74 Å", "moved_from_there_Å": 0.2, "initial-state_shift_in_r²SCAN_eV": 0.18, "of_which_the_change_from_the_perfect_film_eV": 0.46, "shift_with_the_hole_eV": {"r²SCAN": 0.23, "LAK": 0.21, "HSE06": 0.25}}], "other_atoms_within_4_Å": {"columns": "the atom (and its neighbours), its distance from the defect in Å, its initial-state shift in r²SCAN, and the change in that from the perfect film, in eV", "rows": ["O 136 (InGa2) 1.73 0.45 0.42", "Zn 50 (4 O) 2.55 0.38 0.32", "Ga 43 (4 O) 2.58 0.35 0.05", "O 123 (In3Ga) 2.61 0.41 0.04", "In 12 (6 O) 2.73 0.01 0.08", "In 3 (6 O) 2.74 0.12 0.04", "O 154 (Ga2Zn) 2.85 -0.19 0.38", "O 102 (InGa2Zn) 2.90 0.53 -0.04", "O 91 (In2Ga) 3.04 -0.08 -0.19", "Ga 44 (5 O) 3.14 0.31 0.14", "O 98 (InGa2) 3.24 0.56 0.04", "O 117 (Ga3) 3.38 -0.01 0.10", "O 86 (InGa2) 3.41 0.44 0.15", "O 87 (In2Ga) 3.56 -0.07 0.11", "O 137 (Ga2Zn) 3.58 -0.06 0.17", "Ga 45 (4 O) 3.62 0.01 0.01", "Ga 36 (4 O) 3.82 0.22 -0.03", "O 84 (InGa2) 3.89 -0.13 0.07", "O 122 (In2Zn2) 3.92 -0.50 0.07", "In 0 (6 O, was 5 O) 3.96 -0.34 -0.41"]}, "initial-state_shifts_in_r²SCAN_of_the_cell's_95_O_other_than_a_hydroxyl's": {"mean_change_from_the_perfect_film_of_the_12_within_4_Å_eV": 0.11, "greatest_eV": {"here": 0.91, "at_the_same_sites_in_the_perfect_film": 0.85}, "number_over_+0.8_eV": {"here": 1, "at_the_same_sites_in_the_perfect_film": 1}}, "rough_addition_to_the_shifts_beside_the_defect_if_it_were_alone,_with_no_background_or_free_carriers,_as_a_point_charge_in_the_film's_calculated_static_permittivity_eV": 0.21, "mean_seconds_for_one_hole_on_16_vCPUs,_with_the_last_two_starting_from_r²SCAN's_orbitals": {"the start in PBEsol": 272, "r²SCAN": 513, "LAK": 562, "HSE06": 2904}, "run_times": ["r²SCAN ground state, with core levels and field gradients, in VASP, 2 runs (168 to 169 atoms): 670 to 923 s each on 16 vCPUs (Intel Xeon).", "single points with a core hole in r²SCAN, then LAK, then HSE06, in VASP, 2 runs (169 atoms): 4,091 to 4,418 s each on 16 vCPUs (AMD EPYC).", "LAK ground state, with core levels and field gradients, in VASP (169 atoms): 773 s on 16 vCPUs (Intel Xeon).", "HSE06 ground state, with core levels and field gradients, in VASP (169 atoms): 3,439 s on 16 vCPUs (Intel Xeon)."]}